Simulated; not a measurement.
{"formula": "Li2MnF5", "space_group": "C2/c", "property": "electronic permittivity and Born charges", "method": {"name": "HSE06 perturbation theory, with the ions held, on the structure from r²SCAN+U (U = 1.7 eV on Mn), in its magnetic order and averaged over that order's domains", "program": "dft", "known_error": "In our tests of HSE06 on 15 magnetic insulators, beside four in which it gave no value or didn't finish, the electronic permittivity was typically 6% from the measured one, and no crystal's mean error was much over 10%, except in two compounds of Eu, whose values were 20 and 51% too high."}, "notes": ["The indices and the reflectance, at normal incidence, hold well below the gap and above the vibrations, and the polarisability is by Clausius and Mossotti's relation. A single permittivity is a mean over directions, and the single index and the reflectance follow from the mean electronic permittivity. The principal indices are listed lowest first, and the birefringence is their spread.", "Tensors have x along a and y in the plane of a and b, and a Born tensor is that of the atom at its site's listed position, with a row for each direction of the field. An element's sites are numbered in the structure's order.", "The structure's stability wasn't tested in HSE06.", "The remaining notes are on the crystal's structure and ground state.", "In our tests on five chlorides and bromides, the gap in r²SCAN with a U was up to 1.5 eV too narrow. We have tested no fluoride, whose gap may be several eV too narrow.", "r²SCAN+U can choose the wrong magnetic order, or give one to a crystal that really has none."], "structure": {"cell": {"a": 9.902, "b": 4.968, "c": 7.365, "beta": 112.19}, "sites": [["Li", "8f", 0.1334, 0.4908, 0.238], ["Mn", "4a", 0, 0, 0], ["F", "4e", 0, 0.7842, 0.25], ["F", "8f", 0.0852, 0.3123, 0.4531], ["F", "8f", 0.1804, 0.1485, 0.148]], "relaxed_in": "r²SCAN+U (U = 1.7 eV on Mn)", "starting_structure": "a measured one from the Crystallography Open Database"}, "values": {"electronic_permittivity": 2.21, "refractive_index": 1.49, "principal_refractive_indices": [1.454, 1.494, 1.508], "birefringence": 0.054, "reflectance_below_the_gap": 0.038, "electronic_polarisability_Å3_per_formula_unit": 5.74, "electronic_permittivity_tensor": [[2.19, 0, 0.06], [0, 2.27, 0], [0.06, 0, 2.16]], "born_charges_e": [{"site": "Li", "mean": 1.13, "tensor": [[1.1, 0.09, 0.04], [0.03, 1.2, -0.1], [0.04, 0.07, 1.09]]}, {"site": "Mn", "mean": 3.0, "tensor": [[2.91, -0.01, 0.11], [-0.09, 3.14, 0.09], [0.11, 0.09, 2.96]]}, {"site": "F1", "mean": -1.15, "tensor": [[-0.87, 0, 0.35], [0, -1.13, 0], [0.34, 0, -1.44]]}, {"site": "F2", "mean": -1.04, "tensor": [[-0.88, -0.39, 0.15], [-0.38, -1.35, 0.1], [0.15, 0.15, -0.88]]}, {"site": "F3", "mean": -1.02, "tensor": [[-1.24, -0.19, -0.42], [-0.22, -0.85, -0.18], [-0.41, -0.19, -0.97]]}]}, "ground_state": {"method": "r²SCAN+U", "program": "dft", "energy_above_hull_meV_per_atom": 0, "magnetic_order": "antiferromagnetic"}, "run_times": {"this_property": ["HSE06 single point (32 atoms, 18 k-points, spin-polarised): 7.3 min on 16 vCPUs (AMD EPYC).", "HSE06 DFPT permittivity and Born charges with their ground state (32 atoms, 18 k-points, further k-points of its own for the field's response, spin-polarised): 4.9 min on 32 vCPUs (AMD EPYC).", "Together these used 4.6 vCPU-hours."]}}